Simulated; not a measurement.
{"formula": "CaPd", "space_group": "Cmcm", "property": "electric field gradients and quadrupole couplings", "method": {"name": "r²SCAN", "program": "our DFT code", "known_error": "In our tests on 74 crystals, 83 quadrupole couplings of various elements lay typically 10% from the measured ones, and within 25% four times in five, though small ones can be far off."}, "notes": ["The gradients are for atoms at rest. Vzz is the tensor's principal value of largest size. A coupling is the size of eQVzz/h, for the isotope's tabulated quadrupole moment Q (Stone, IAEA, INDC(NDS)-0833, 2021).", "The gradient at Pd is what is left of large parts that cancel. In our repeats of gradients over 0.3 × 10²¹ V/m² that passed our other checks, our DFT code's and VASP's sizes differed by over a quarter at 3 of 36 sites of Pd and 12 of 55 of Pt."], "caution": "Some of these results are doubtful; see the notes after them.", "values": {"sites": {"Ca": {"Vzz_1e21_V_per_m2": -0.55, "asymmetry": 0.45, "Vzz_axis": "along a", "isotope": "43Ca", "quadrupole_coupling_size_MHz": 0.538, "highest_NQR_line_MHz": 0.113}, "Pd": {"Vzz_1e21_V_per_m2": 4.97, "asymmetry": 0.65, "isotope": "105Pd", "quadrupole_coupling_size_MHz": 79.3, "highest_NQR_line_MHz": 22.2}}}, "structure": {"cell": {"a": 3.928, "b": 10.751, "c": 4.393}, "sites": [["Ca", "4c", 0, 0.1398, 0.25], ["Pd", "4c", 0, 0.4229, 0.25]], "relaxed_in": "r²SCAN", "starting_structure": "a calculated one from the Alexandria database"}, "ground_state": {"method": "r²SCAN", "program": "our DFT code", "energy_above_hull_meV_per_atom": 0, "magnetic_order": "none"}, "notes_on_the_results": {"notes": ["At Pd, a coarser mesh of k-points may change the gradient by up to a quarter, or by 0.04 × 10²¹ V/m² where it is small."]}, "run_times": {"this_property": ["Our DFT code, r²SCAN single point with electric field gradients, 2 runs (4 atoms): 13 s (4,224 k-points) and 21 s (11,172 k-points) on 16 vCPUs (AMD EPYC)."]}}